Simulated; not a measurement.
{"formula": "NaGdRhH6", "space_group": "F-43m", "property": "Mössbauer parameters", "of": {"nucleus": "155Gd"}, "method": {"name": "r²SCAN", "program": "dft", "known_error": "In our tests its isomer shifts missed 17 measured ones by 0.02 mm/s on average, of a range of 0.7."}, "notes": ["The parameters are for atoms at rest. Velocities are for the γ ray of 86.5 keV. The coupling is eQVzz, for the ground level's tabulated quadrupole moment Q of +1270 mb (Stone, IAEA, INDC(NDS)-0833, 2021).", "The isomer shift is against a source in SmPd₃, from the density at the nucleus by a straight line that is fitted to the measured shifts of 17 sites. Thirteen of those sites are in closely related silicides, and none is in an oxide. In our tests on three metals, Vzz was 0.4 to 1.6 times the measured one.", "Spin–orbit coupling is left out, which can move the gradients at and beside Gd. In our tests it moved some heavy elements' by next to nothing, and Bi's in Bi₂Se₃ by over half.", "The gradients are those of the magnetic state, whose order, uneven filling of the orbitals or slight distortion can give a site a gradient or an asymmetry that the structure's symmetry forbids.", "The remaining notes are on the crystal's structure and ground state.", "r²SCAN can choose the wrong magnetic order in a metal."], "caution": "Some of these results are doubtful; see the notes after them.", "structure": {"cell": {"a": 7.068}, "sites": [["Na", "4a", 0, 0, 0], ["Gd", "4b", 0.5, 0.5, 0.5], ["Rh", "4c", 0.25, 0.25, 0.25], ["H", "24g", 0.01, 0.25, 0.25]], "relaxed_in": "r²SCAN", "starting_structure": "a calculated one, made by putting other elements into a structure from the Materials Project or the Crystallography Open Database and relaxing it with the learned potential PET-OMat"}, "values": {"sites": {"Gd": {"isomer_shift_mm_per_s": 0.6, "quadrupole_coupling_mm_per_s": 0.06}}}, "ground_state": {"method": "r²SCAN", "program": "dft", "energy_above_hull_meV_per_atom": 2, "magnetic_order": "antiferromagnetic", "kind_of_order_is_decided_in_this_method": false}, "notes_on_the_results": {"notes": ["At Gd, a coarser mesh of k-points changes the quadrupole coupling by 0.02 mm/s.", "So its gradient, in 10²¹ V/m², isn't given as a value: Vzz = +0.142 along ⟨100⟩ and η = 0.", "No hyperfine field is given, since in our tests at Eu and Gd its contact part was 3 to 8 times the whole measured field.", "The structure's symmetry would allow no gradient at Gd, but the magnetic order, or a distortion too slight to be shown, breaks that symmetry.", "The remaining notes are on the crystal's structure and ground state.", "The magnetic order is undecided, since the lowest states are too close to rank with confidence."]}, "run_times": {"this_property": ["r²SCAN single point with electric field gradients, 2 runs (18 atoms, spin-polarised): 21 s (490 k-points) and 30 s (1,134 k-points) on 16 vCPUs (Intel Xeon)."]}}